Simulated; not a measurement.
{"formula": "MnSnO4", "space_group": "Cmmm", "property": "refractive index and optical absorption", "method": {"name": "r²SCAN+U by independent particles, moved to HSE06's gap, without excitons, local fields, phonons or spin–orbit coupling", "program": "dft", "known_error": "We have no test on magnets, and in our tests on 54 other crystals with direct gaps over 1.2 eV, it missed the refractive index measured below the gap by 3% on average."}, "notes": ["In a magnet one shift for all transitions is crude, and those within an ion's own shell, which colour many such crystals, are missing.", "The onsets share the error of HSE06's gap. In our tests on 44 magnetic insulators of 3d metals, HSE06 missed the measured gap, mostly an edge of absorption, by 0.7 eV on average, and was usually too wide.", "The remaining notes are on the crystal's structure and ground state.", "In our tests on oxides, the gap in r²SCAN with a U missed measured ones by 0.5 eV on average, and was about as often too wide as too narrow.", "r²SCAN+U can choose the wrong magnetic order, or give one to a crystal that really has none."], "caution": "Some of these results are doubtful; see the notes after them.", "values": {"refractive_index_at_long_wavelengths": 2.34, "electronic_permittivity": 5.47, "refractive_index_at_589_nm": 2.47, "refractive_index_at_589_nm_by_polarisation": {"along a": 2.41, "along b": 2.35, "along c": 2.66}, "birefringence_at_long_wavelengths": 0.26, "birefringence_at_589_nm": 0.307, "abbe_number": null, "onset_of_direct_absorption_at_1_per_μm_eV": 3.19, "onset_above_band_gap_eV": 0.84, "onset_of_direct_absorption_at_10_per_μm_eV": 3.59, "direct_absorption_at_589_nm_per_μm": 0, "efficiency_of_an_ideal_solar_cell_0.5_μm_thick_by_direct_absorption_percent": 2.5}, "structure": {"cell": {"a": 6.43, "b": 6.527, "c": 3.059}, "sites": [["Mn", "2a", 0, 0, 0], ["Sn", "2c", 0.5, 0, 0.5], ["O", "4g", 0.2937, 0, 0], ["O", "4j", 0, 0.1817, 0.5]], "relaxed_in": "r²SCAN+U (U = 1.7 eV on Mn)", "starting_structure": "a calculated one, made by putting other elements into a structure from the Materials Project or the Crystallography Open Database and relaxing it with the learned potential PET-OMat"}, "ground_state": {"method": "r²SCAN+U", "program": "dft", "energy_above_hull_meV_per_atom": 57, "magnetic_order": "antiferromagnetic"}, "notes_on_the_results": {"notes": ["Every transition is moved up by 1.16 eV, which makes the least direct gap 2.81 eV, as in HSE06. The band gap in HSE06 is 2.35 eV, and without phonons nothing is absorbed between the two.", "The transition across r²SCAN+U's least direct gap is forbidden or nearly so: its Kane energy 2|p|²/m is under 0.01 eV. The first transition at that point whose mean Kane energy is 1 eV or more lies 1.22 eV higher.", "Direct absorption that is under 1 per μm, but can still matter in a thick piece, begins at the least direct gap of 2.81 eV.", "Some polarisation reaches 1 per μm at 3.14 eV, and at 3.36 eV all of them do, a spread of 0.23 eV. By axis, it is first reached at 3.20 eV along a, 3.17 eV along b and 3.36 eV along c.", "Up to 10 eV, the mean ε₂, smoothed by 0.1 eV, has peaks of 5.7 at 4.0 eV, 7.5 at 4.9 eV and 7.7 at 6.1 eV.", "The mean index rises by 0.1199 from 656 to 486 nm, for an Abbe number of 12.3, which doesn't count, since with phonons the crystal would absorb some of that light across its indirect gap.", "Sunlight (AM1.5G) offers 8.2 mA/cm² above the band gap of 2.35 eV, of which a film 500 nm thick on a mirror, with no reflection at its front, absorbs 1.3 by direct transitions. With only the radiative loss of a perfect absorber with that gap, a film's efficiency would be 2.5%. With so indirect a gap a real film also absorbs with a phonon's help, as silicon does, and could be far more efficient.", "The order of its spins splits polarisations that the given structure makes alike, so the spread of the onsets is unsure, and the birefringence may owe something to that order.", "The remaining notes are on the crystal's structure and ground state.", "The crystal lies 57 meV per atom above another structure of this formula, one from our own calculations in space group Pbcn."]}, "run_times": {"this_property": ["HSE06 single point with band energies (12 atoms, 70 k-points, bands at 9 k-points, spin-polarised): 25 s on 16 vCPUs (AMD EPYC).", "r²SCAN+U single point with independent-particle optics (12 atoms, 288 k-points, 72-point k-mesh for the optics, 94 bands, k·p interpolation between the k-points, spin-polarised): 36 s on 16 vCPUs (AMD EPYC).", "r²SCAN+U single point with independent-particle optics (12 atoms, 288 k-points, 1 k-point for the optics, 27 empty bands, spin-polarised): 19 s on 16 vCPUs (AMD EPYC).", "Together these used 21 vCPU-minutes."]}}